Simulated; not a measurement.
{"formula": "PdCu4Ag", "space_group": "Cmmm", "property": "optical response and colour of a metal", "method": {"name": "r²SCAN", "program": "dft", "known_error": "In our tests on 21 metals, its reflectance near 633 nm missed the measured one by 4 percentage points in the median, but by 19 to 28 in copper, TiN and AuAl₂, and in an earlier test by 38 in VN."}, "notes": ["The spectrum is that of independent particles, without local fields or spin–orbit coupling. The free electrons' damping isn't calculated, but taken as 0.1 eV. The transitions between bands are smeared by 0.1 eV, and their lifetimes, which would smooth peaks and dips, are left out.", "A reflectance is a flat surface's at normal incidence, and the colour is that of its mirror reflection in daylight. They and ε are means over polarisations. The film is free-standing and has that mean ε, and the sunlight is AM1.5G. The sphere is far smaller than the wavelength, and a value for a range is a mean over photon energy.", "r²SCAN puts the filled d bands of Cu too high, so any transitions from them begin too low, in a true metal by some tenths of an eV.", "The lowest plasmon is taken as the first energy at which ε₁ rises through zero with an ε₂ under 2, or under 5 if that zero is sharp."], "caution": "The crystal's structure or ground state is in some doubt; see the notes after the results.", "values": {"unscreened_plasma_energy_of_free_electrons_eV": 7.05, "least_unscreened_plasma_energy_over_polarisations_eV": 6.77, "polarisation_of_plasmon_and_onset": "none, as they are those of the mean ε", "lowest_plasmon_eV": null, "interband_onset_eV": null, "reflectance_percent": {"450 nm": 57, "550 nm": 63, "633 nm": 66, "650 nm": 67}, "permittivity_at_633_nm": {"ε1": -10, "ε2": 13}, "interband_ε2": {"0.5 eV": 64, "0.75 eV": 46, "1 eV": 23, "1.25 eV": 13, "1.5 eV": 12, "2 eV": 12, "3 eV": 7.9, "5 eV": 5.5}, "plasmonic_quality_−ε1/ε2_at_633_nm": 0.8, "colour_CIELAB": {"L*": 84, "a*": 0, "b*": 5, "C*": 5}, "sunlight_absorbed_by_an_opaque_piece_percent": 27, "daylight_through_a_10_nm_film_percent": 32, "width_of_hyperbolic_range_eV": 0.0, "absorption_of_a_small_sphere_in_water_um2_per_um3": {"400 to 700 nm": 24, "700 to 1350 nm": 3.8}, "mean_interband_ε2_from_800_to_2500_nm": 29}, "structure": {"cell": {"a": 3.881, "b": 10.372, "c": 3.878}, "sites": [["Pd", "2a", 0, 0, 0], ["Cu", "4i", 0, 0.3237, 0], ["Cu", "4j", 0, 0.1752, 0.5], ["Ag", "2c", 0.5, 0, 0.5]], "relaxed_in": "r²SCAN", "starting_structure": "a calculated one from the Alexandria database"}, "ground_state": {"method": "r²SCAN", "program": "dft", "energy_above_hull_meV_per_atom": 58, "magnetic_order": "none"}, "notes_on_the_results": {"notes": ["The free electrons' plasma energy is 7.05 eV (6.8 along a, 7.2 along b and 7.1 along c). The mean ε₁ first rises through zero at 7.42 eV, but with an ε₂ of 2.7 that is too damped to count as a plasmon. With such a loss a zero counts only if its width is under a fifth of its energy, and this one's width is more than that energy. The mean ε has no plasmon up to 24 eV.", "The mean ε₂ of the transitions between bands is already over 1 at 0.3 eV, the lowest energy that is looked at, so no onset is given.", "The absorption of a small sphere of it in water has no strong, clear peak between 0.5 and 5 eV, but rises to 75 μm² per μm³ by 5 eV. The sphere's plasmon needs ε₁ near −3.5 and a small ε₂.", "From 7.10 eV to 7.53 eV, ε₁ is negative for one polarisation and positive for another. But to count as hyperbolic it has to be larger in size than ε₂ in both, and no such range is 0.05 eV wide. Within that stretch it comes nearest at 7.31 eV, where ε is −0.17 + 2.7i along a, 0.13 + 2.8i along b and −0.16 + 2.6i along c.", "The remaining notes are on the crystal's structure and ground state.", "The crystal's relaxation moved far from the starting structure."]}, "run_times": {"this_property": ["r²SCAN single point with independent-particle optics (6 atoms, 864 k-points, 432-point k-mesh for the optics, 89 bands, k·p interpolation between the k-points): 97 s on 4 vCPUs (Intel Xeon)."]}}